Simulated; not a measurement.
{"formula": "IrTe6Br3", "space_group": "R-3c", "property": "electric field gradients and quadrupole couplings", "method": {"name": "r²SCAN+rVV10", "program": "dft", "known_error": "These runs use's own PAW data, which differ from the ground state's."}, "notes": ["The gradients are for atoms at rest. Vzz is the tensor's principal value of largest size. A coupling is the size of eQVzz/h, for the isotope's tabulated quadrupole moment Q (Stone, IAEA, INDC(NDS)-0833, 2021).", "Spin–orbit coupling is left out, which can move the gradients at and beside Ir and Te. In our tests it moved some heavy elements' by next to nothing, and Bi's in Bi₂Se₃ by over half.", "The remaining notes are on the crystal's structure and ground state.", "In our tests on compounds of Rh, Ir, Pd, Pt or Au with oxygen or a halogen, the gap in r²SCAN+rVV10 was typically 30 to 50% narrower than HSE06's, which may itself be too wide.", "With spin–orbit coupling a gap in r²SCAN+rVV10 is usually too narrow, so it needn't be nearer the real one than the gap without."], "caution": "The crystal's structure or ground state is in some doubt; see the notes after the results.", "values": {"sites": {"Ir": {"Vzz_1e21_V_per_m2": -2.72, "asymmetry": 0.0, "Vzz_axis": "along c", "isotope": "191Ir", "quadrupole_coupling_size_MHz": 53.7, "highest_NQR_line_MHz": 26.8}, "Te": {"Vzz_1e21_V_per_m2": 54.5, "asymmetry": 0.59}, "Br": {"Vzz_1e21_V_per_m2": -21.2, "asymmetry": 0.22, "isotope": "79Br", "quadrupole_coupling_size_MHz": 158, "highest_NQR_line_MHz": 79.6}}}, "structure": {"cell": {"a": 14.773, "c": 9.832}, "sites": [["Ir", "6a", 0, 0, 0.25], ["Te", "36f", 0.0746, 0.1715, 0.0951], ["Br", "18e", 0.7296, 0, 0.25]], "relaxed_in": "r²SCAN+rVV10", "starting_structure": "a calculated one from the Materials Project"}, "ground_state": {"method": "r²SCAN+rVV10", "program": "dft", "energy_above_hull_meV_per_atom": 0, "magnetic_order": "none"}, "notes_on_the_results": {"notes": ["By Löwdin's projections in the DFT code, Ir's d orbitals hold 8.12 electrons, and dxy + dx²−y² − (dxz + dyz)/2 − dz² is −0.05, with z along the axis of Vzz. These counts move charge from anions to cations, so they compare only between sites with like neighbours, and to about 0.03 electron. A positive imbalance makes Vzz more positive, but uneven p orbitals, which aren't counted, often outweigh it.", "The gradient at Ir is less sure than the known error says.", "The remaining notes are on the crystal's structure and ground state.", "The ground state's band edges weren't searched for again with spin–orbit coupling, so its gap with that may be too wide."]}, "run_times": {"this_property": ["r²SCAN+rVV10 single point with electric field gradients (20 atoms, 4×4×4 k-mesh): 27 s on 4 vCPUs (Intel Xeon).", "r²SCAN+rVV10 single point (20 atoms, 4×4×4 k-mesh): 18 s on 16 vCPUs (AMD EPYC).", "Together these used 6.6 vCPU-minutes."]}}